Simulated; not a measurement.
{"material": "amorphous Si₅₈N₃₃O₉ at 2.595 g/cm³", "nominal_atomic_percent": {"N": 33.0, "O": 9.0, "Si": 58.0}, "how_its_cells_were_made": "Learned potentials (NEPs) cooled 6 melts of about 100 atoms (starting temperature 3400 to 4100 K) at 6.3 to 24 K/ps, at the stated density. Of several coolings of each, the amorphous one of lowest energy was annealed by the learned potential PET-MAD. The amorphous ones were 6 from NEP89. VASP, in r²SCAN+rVV10 without spin, then relaxed each glass's atoms at 0 K. Springs hindered gas molecules from forming while it was hot. The density is an input. So fast a quench leaves far more dangling bonds than a real film has, and the composition may really crystallise or unmix.", "cells": 6, "density": {"method": "It's an input.", "g_per_cm3": 2.59}, "pressure": {"method": "The static pressure at that density, in r²SCAN+rVV10 by our DFT code.", "known_error": "It was within 1.5 GPa of VASP's in 19 films. It depends on the quench, and isn't a prediction of a deposited film's stress.", "gpa": -1.9}, "thermal_conductivity": {"method": "Calculated by the harmonic theory of Allen and Feldman, in r²SCAN+rVV10 without spin, by our plane-wave PAW DFT code. That relaxed each cell's atoms again at its volume, to 0.003 eV/Å, and found its force constants by perturbation theory, at 500 eV and the k-point (¼, ¼, ¼). They were interpolated to 4×4×4 wavevectors, with the long-ranged forces of the Born charges. Those forces are left out in cells 2, 3, 4 and 5, and the levels there are smeared by 0.05 eV. A mode's diffusivity sums its couplings to the others by the heat flux, and we gave that sum's delta function a Gaussian's standard deviation of 1.4 to 1.5 meV, which is four spacings of the lower half of the modes. The modes have Bose–Einstein statistics, and the structure is frozen at every temperature. Anharmonicity, the long free paths of sound waves, any electrons' heat and a film's interfaces are left out.", "known_error": "It failed its check, and can read far too low. For 17 films of silicon nitride, silicon and carbon at room temperature, it gave a median 0.7 of the measured value, and 0.4 to 1.0 for eight in ten. It told them apart no better than one constant does. Hydrogenated silicon came out at a third of the measured value, and a bulk diamond-like carbon at under a tenth. Three carbon films read 0.8 to 1.5 at room temperature, and 0.4 to 0.9 at 100 K.", "numerical_tests": "In tests on ten networks' cells, more k-points moved the value at 300 K by 1% or less, and the Born charges' forces by up to 3%. Twice the atoms raised silicon's by 11%. VASP's force constants, with our own sum, agreed within about 1% in one cell.", "cautions": ["Some of these results are doubtful; see the notes after them."], "at_300_k_w_per_m_k": 0.906, "its_standard_error_over_the_cells": 0.03, "by_cell_at_300_k_w_per_m_k": {"1": 0.953, "2": 0.898, "3": 0.891, "4": 0.966, "5": 0.795, "6": 0.933}, "thermal_diffusivity_at_300_k_mm2_per_s": 0.487, "by_temperature_w_per_m_k": {"100 K": 0.417, "150 K": 0.616, "200 K": 0.751, "250 K": 0.843, "300 K": 0.906, "400 K": 0.984, "500 K": 1.03, "600 K": 1.06}, "notes_on_the_results": {"cautions": ["In every cell, halving or doubling the Gaussian changes the value at 100 K by 10 to 15%.", "Cell 3: Its response to a field was very uneven, or off by over 10% by the program's estimate, so it was run again without the field.", "Cell 4: Its response to a field was very uneven, or off by over 10% by the program's estimate, so it was run again without the field."]}}, "minimum_thermal_conductivity": {"method": "Cahill and Pohl's formula, for comparison, with the speeds of sound from Voigt's averages of VASP's r²SCAN+rVV10 elastic constants. For those a learned potential proposed how the ions follow a strain.", "known_error": "For 17 films, the value at 300 K was a median 0.75 of the measured one, and 0.55 to 1.5 for eight in ten. It told them apart no better than one constant does.", "longitudinal_and_transverse_speeds_km_per_s": [8.34, 4.92], "at_300_k_w_per_m_k": 1.3, "at_high_temperature_w_per_m_k": 1.7}, "thermodynamics": {"method": "Our harmonic sums over the same r²SCAN+rVV10 modes of our DFT code, at constant volume.", "known_error": "They weren't checked against measurements. They leave out anharmonicity, expansion, the glass transition and the configurational entropy.", "heat_capacity_j_per_g_k": {"100 K": 0.221, "150 K": 0.382, "200 K": 0.518, "250 K": 0.629, "300 K": 0.717, "400 K": 0.842, "500 K": 0.92, "600 K": 0.971}, "vibrational_entropy_at_300_k_j_per_k_and_mole_of_atoms": 13.7, "zero_point_energy_mev_per_atom": 92.1}, "vibrations": {"method": "Our sums over the same harmonic r²SCAN+rVV10 modes and Allen–Feldman diffusivities of our DFT code, with the cells pooled. A participation ratio is 1 where all atoms share a mode's energy equally.", "known_error": "They weren't checked against measurements. In four cells of various glasses, VASP's wavenumbers agreed within about 5 cm⁻¹ (root mean square). So small a cell describes the lowest band poorly, and overstates a localised mode's participation ratio.", "columns": ["per cent of the modes", "their mean diffusivity in mm²/s", "per cent of the conductivity at 300 K", "their mean participation ratio at Γ", "per cent of the infrared intensity at Γ, by the Born charges of cells 1 and 6"], "by_wavenumber_per_cm": {"0 to 100": [2.3, 1.628, 12.0, 0.2, 0.1], "100 to 200": [12.6, 0.691, 26.6, 0.38, 0.6], "200 to 300": [14.1, 0.613, 24.5, 0.47, 0.9], "300 to 400": [15.4, 0.49, 19.2, 0.49, 3.2], "400 to 500": [14.4, 0.311, 10.0, 0.39, 6.0], "500 to 600": [8.6, 0.234, 3.8, 0.31, 3.7], "600 to 700": [6.6, 0.163, 1.7, 0.24, 6.2], "700 to 800": [6.2, 0.074, 0.5, 0.12, 18.8], "800 to 900": [8.2, 0.113, 0.9, 0.15, 31.1], "900 to 1000": [7.1, 0.131, 0.7, 0.15, 22.5], "1000 to 1100": [3.3, 0.079, 0.1, 0.1, 4.9], "1100 to 1200": [0.9, 0.019, 0.0, 0.04, 1.6], "1200 to 1300": [0.2, 0.001, 0.0, 0.02, 0.3]}}, "run_times": ["r²SCAN+rVV10 relaxation, perturbation theory with a field and Allen–Feldman sums in our DFT code, 4 runs (98 to 102 atoms): 677 to 803 s each on 16 vCPUs (AMD EPYC).", "r²SCAN+rVV10 relaxation, perturbation theory and Allen–Feldman sums in our DFT code, 4 runs (98 to 102 atoms): 423 to 695 s each on 16 vCPUs (AMD EPYC)."]}